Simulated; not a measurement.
{"formula": "Sc2Ti2Sn2O", "space_group": "I4/mmm", "property": "relaxed structure and formation energy", "method": {"name": "r²SCAN", "program": "dft", "known_error": "On alloys and other crystals with few anions or none in our tests, it missed measured formation enthalpies by 0.05 eV per atom and volumes by 1.5% on average. Its competing phases and elements may have used any of our builds. Put on one zero, their energies agreed within 0.13 meV per atom in nine of ten, but about one magnetic run in fifty ended in another state."}, "notes": ["A learned potential took the relaxation's first steps, and DFT finished it. No distortion of lower symmetry was looked for, except any that an order of spins or orbitals brings, so the crystal may be unstable against one.", "The values with spin–orbit coupling rest on a further run, with no atom moved and the spins started along c. All the others leave it out.", "The hull is built from a list of measured and predicted phases of these elements, in the same method. Most of those were relaxed by a learned potential and then loosely by DFT, which in a few left the potential's cell as it was.", "In our tests the cohesive energies of 22 transition metals missed by 0.4 eV per atom on average, and a compound carries its elements' errors in proportion.", "The states at the Fermi level are averaged over about 0.1 eV.", "Our list of phases has no other structure of this formula, so none was compared.", "r²SCAN can give a metal moments that are too large, or that the real one lacks, and can choose the wrong order."], "caution": "Some of these results are doubtful; see the notes after them.", "structure": {"cell": {"a": 4.196, "c": 14.811}, "sites": [["Sc", "4e", 0, 0, 0.1562], ["Ti", "4c", 0, 0.5, 0], ["Sn", "4e", 0, 0, 0.3586], ["O", "2a", 0, 0, 0]], "relaxed_in": "r²SCAN", "before_relaxation": {"source": "a calculated one from the Alexandria database", "space_group": "I4/mmm", "cell": {"a": 4.172, "c": 14.978}, "sites": [["Sc", "4e", 0, 0, 0.1586], ["Ti", "4c", 0, 0.5, 0], ["Sn", "4e", 0, 0, 0.3594], ["O", "2a", 0, 0, 0]]}}, "values": {"formation_energy_eV_per_atom": -1.263, "energy_above_hull_meV_per_atom": 83, "cohesive_energy_eV_per_atom": 5.09, "band_gap_eV": 0.0, "states_at_fermi_level_per_eV_per_atom": 0.55, "unenhanced_sommerfeld_coefficient_mJ_per_K2_per_mol_of_atoms": 1.31, "density_g_per_cm3": 5.59, "volume_Å3_per_atom": 18.62, "magnetic_order": "antiferromagnetic", "kind_of_order_is_decided_in_this_method": true, "net_moment_μB_per_formula_unit": 0.0, "formation_energy_with_spin_orbit_eV_per_atom": -1.264, "band_gap_with_spin_orbit_eV": 0.0, "states_at_fermi_level_with_spin_orbit_per_eV_per_atom": 0.55, "dimensions_of_bonding": 3, "is_polar": false, "nearest_neighbours_Å": {"Ti–O": 2.1, "Sc–O": 2.31, "Ti–Sn": 2.96}, "neighbours": {"Sc": "1 O at 2.31 Å, 5 Sn (4 at 2.97 and 1 at 3.00 Å) and 4 Ti at 3.12 Å", "Ti": "2 O at 2.10 Å (180° apart), 4 Sn at 2.96 Å, 4 Ti at 2.97 Å and 4 Sc at 3.12 Å", "Sn": "4 Ti at 2.96 Å and 5 Sc (4 at 2.97 and 1 at 3.00 Å)", "O": "4 Ti at 2.10 Å and 2 Sc at 2.31 Å [OTi₄Sc₂ octahedron]"}, "lowest_mixture_of_other_formulas": [{"formula": "Sc3Ti2Sn3", "space_group": "P6_3/mcm", "share_of_atoms": 0.403, "formation_energy_eV_per_atom": -0.643, "structure_is_from": "our own calculations"}, {"formula": "ScTi6Sn4", "space_group": "R-3m", "share_of_atoms": 0.308, "formation_energy_eV_per_atom": -0.456, "structure_is_from": "OQMD"}, {"formula": "Sc2O3", "space_group": "Ia-3", "share_of_atoms": 0.238, "formation_energy_eV_per_atom": -3.857, "structure_is_from": "the Materials Project"}, {"formula": "Sc2Ti3Sn4", "space_group": "P2_1/c", "share_of_atoms": 0.05, "formation_energy_eV_per_atom": -0.541, "structure_is_by_analogy": true}], "energy_above_that_mixture_meV_per_atom": 83}, "notes_on_the_results": {"notes": ["The formation energy is relative to hcp Sc (ferromagnetic in r²SCAN, unlike the real metal; the moments lower that metal by about 40 meV per Sc atom), ω-Ti (lower in r²SCAN than its usual form), grey Sn and O₂ molecules.", "In its magnetic order, a distortion strains the crystal by up to 0.5% and shifts atoms by up to 0.07 Å, which is averaged out in the structure that is given."]}, "run_times": {"relaxation_and_ground_state": ["The learned potential PET-MAD, first guess at the structure, which DFT may not use (7 atoms): 9 s on 4 vCPUs (AMD EPYC).", "r²SCAN single point, 12 runs: from 7 s (7 atoms, 64 k-points, spin-polarised) to 39 s (14 atoms, 196 k-points, spin-polarised, light settings) on 4 vCPUs (AMD EPYC), summing to 3.8 min.", "r²SCAN single point, 7 runs (spin-polarised): from 16 s (14 atoms, 200 k-points, light settings) to 41 s (28 atoms, 128 k-points, light settings) on 16 vCPUs (AMD EPYC), summing to 3.8 min.", "r²SCAN relaxation, 5 runs (spin-polarised): from 15 s (7 atoms, 400 k-points, 6 steps) to 68 s (14 atoms, 392 k-points, 6 steps) on 16 vCPUs (AMD EPYC), summing to 3.0 min.", "r²SCAN single point with band energies (14 atoms, 392 k-points, bands at 239 k-points, spin-polarised): 91 s on 16 vCPUs (AMD EPYC).", "r²SCAN single point with density of states (14 atoms, 80 k-points, 640-point k-mesh for the density of states, spin-polarised): 39 s on 16 vCPUs (AMD EPYC).", "r²SCAN+SOC single point with density of states (14 atoms, 80 k-points, 640-point k-mesh for the density of states): 1.7 min on 16 vCPUs (AMD EPYC).", "Together these used 3.1 vCPU-hours."]}}